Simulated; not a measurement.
{"formula": "C28H12F4N4O2S2", "space_group": "P-1", "property": "orbital make-up of the electronic states", "method": {"name": "r²SCAN+rVV10, with Löwdin's projections of the states", "program": "our DFT code", "known_error": "In our tests on 61 crystals, our DFT code and VASP agreed within 0.05 eV on a centre and 1 point on a share nine times in ten, but another choice of orbitals often changes a share by 10 to 60% of itself, and typically moves a centre by 0.1 eV, or by 0.3 for an early metal's d and 0.7 for a metal's p."}, "notes": ["Our DFT code projects the states on free atoms' orbitals, made orthogonal by Löwdin's method, and our own script averages over energy, so counts and shares are approximate.", "A shell's centre is the mean energy of the middle 80% of its filled states, over all its element's atoms, and its marks are the means around their 10% and 90% points. Its count includes its share of the bonds, so a formally empty shell has one too.", "Energies are from the valence-band top, and states are counted down to −12 eV. A shell may have gaps between its marks, so its centre is a mean and needn't be a level. Weight in a distant band can pull a mark far out, and the centre too.", "The shares of the highest filled and the lowest empty state are means over any states that are degenerate with them. Those within 0.3 eV can differ, since a flatter band nearby can outweigh that state.", "The rest of the states lies in shells that aren't named, such as most elements' outer s, or in no orbital, as between the atoms."], "caution": "Some of these results are doubtful; see the notes after them.", "structure": {"cell": {"a": 6.832, "b": 7.852, "c": 11.515, "alpha": 70.54, "beta": 84.83, "gamma": 74.28}, "sites": [["C", "2i", 0.0022, 0.2368, 0.2734], ["C", "2i", 0.0288, 0.5415, 0.6104], ["C", "2i", 0.0541, 0.5807, 0.7172], ["C", "2i", 0.0602, 0.3177, 0.4997], ["C", "2i", 0.0883, 0.3567, 0.6027], ["C", "2i", 0.1349, 0.441, 0.8281], ["C", "2i", 0.2565, 0.8968, 0.9849], ["C", "2i", 0.3349, 0.5978, 0.1358], ["C", "2i", 0.3522, 0.67, 0.2281], ["C", "2i", 0.3892, 0.4026, 0.1575], ["C", "2i", 0.4292, 0.5444, 0.3424], ["C", "2i", 0.4593, 0.5795, 0.4515], ["C", "2i", 0.4705, 0.2782, 0.2687], ["C", "2i", 0.4917, 0.3485, 0.3618], ["H", "2i", 0.1568, 0.9652, 0.0445], ["H", "2i", 0.1961, 0.9557, 0.8918], ["H", "2i", 0.307, 0.8185, 0.2145], ["H", "2i", 0.3663, 0.3541, 0.0834], ["H", "2i", 0.409, 0.9155, -0.0136], ["H", "2i", 0.485, 0.8708, 0.7166], ["O", "2i", 0.2667, 0.7021, 0.0215], ["N", "2i", 0.046, 0.0924, 0.2584], ["N", "2i", 0.1999, 0.3328, 0.9212], ["S", "2i", 0.4121, 0.7818, 0.4906], ["F", "2i", 0.1221, 0.1416, 0.5015], ["F", "2i", 0.177, 0.2163, 0.6994]], "relaxed_in": "r²SCAN+rVV10", "starting_structure": "a measured one from the Crystallography Open Database"}, "values": {"filled_shells": {"C 2p": {"electrons_per_atom": 2.5, "centre_eV": -5.58, "lower_mark_eV": -9.8, "upper_mark_eV": -1.7}, "H 1s": {"electrons_per_atom": 0.7, "centre_eV": -5.76, "lower_mark_eV": -9.6, "upper_mark_eV": -3.1}, "O 2p": {"electrons_per_atom": 4.1, "centre_eV": -4.6, "lower_mark_eV": -8.2, "upper_mark_eV": -1.1}, "N 2p": {"electrons_per_atom": 3.5, "centre_eV": -3.87, "lower_mark_eV": -5.0, "upper_mark_eV": -2.5}, "S 3p": {"electrons_per_atom": 3.8, "centre_eV": -3.88, "lower_mark_eV": -7.7, "upper_mark_eV": -0.7}, "F 2p": {"electrons_per_atom": 5.0, "centre_eV": -7.08, "lower_mark_eV": -10.0, "upper_mark_eV": -4.3}}, "shares_within_0.3_eV_of_the_valence_band_top_percent": {"C 2p": 51, "S 3p": 30, "O 2p": 14, "H 1s": 2, "N 2p": 2, "F 2p": 1, "the rest": 1}, "shares_within_0.3_eV_of_the_conduction_band_bottom_percent": {"C 2p": 68, "N 2p": 26, "F 2p": 2, "O 2p": 2, "S 3p": 1, "the rest": 1}, "shares_of_the_highest_filled_state_percent": {"C 2p": 49, "S 3p": 26, "O 2p": 20, "H 1s": 3, "the rest": 1}, "shares_of_the_lowest_empty_state_percent": {"C 2p": 65, "N 2p": 30, "F 2p": 3, "the rest": 1}}, "ground_state": {"method": "r²SCAN+rVV10", "program": "our DFT code", "energy_above_hull_meV_per_atom": 408, "magnetic_order": "none"}, "notes_on_the_results": {"notes": ["What a shell has below the lowest energy that is counted, as in the 2s bands of N, O and F, is left out, so its count can be short. That limit may run through a band here, so the marks and centres of F 2p may depend on it.", "The remaining notes are on the crystal's structure and ground state.", "Its volume ends 7% smaller than in the measured structure from which it began. The calculation leaves out thermal and zero-point expansion.", "In r²SCAN+rVV10, a gap as narrow as this crystal's is often half the real one, or less."]}, "run_times": {"this_property": ["Our DFT code, r²SCAN+rVV10 single point with density of states (52 atoms, 60 k-points, 360-point k-mesh for the density of states): 2.1 min on 16 vCPUs (AMD EPYC)."]}}